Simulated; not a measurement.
{"formula": "SrY2O4", "space_group": "Fd-3m", "property": "point defect", "of": {"defect": "Y vacancy"}, "method": {"name": "r²SCAN supercell at one k-point, searched from several starting structures in PBEsol, corrected for its size, and set against HSE06's band edges", "program": "VASP 6.6.1, with our DFT code for the band edges and the permittivity, and pydefect 0.10.1 for the correction", "known_error": "This sort of defect wasn't checked systematically, but donors' levels deeper than 0.1 eV were 0.4 eV from measured ones on average, and anion vacancies' 0.6 eV, and localised holes were up to 0.8 eV too deep; formation energies were 0.5 eV off for Schottky and Frenkel pairs, nearly all in halides, and a like calculation of neutral oxygen vacancies was 0.8 eV off."}, "notes": ["At a charge of −1 or above, the vacancy's holes can bond the anions around it in many ways. So further starting structures brought those anions together, or moved one towards the empty site. The most promising new structures, if any, were also relaxed in r²SCAN, and count where it finds them clearly lower. A still lower one isn't ruled out.", "The remaining notes are on the crystal's structure and ground state.", "The gap in r²SCAN is typically 20 to 30% too narrow, by our tests."], "caution": "Some of these results are doubtful; see the notes after them.", "structure": {"origin_choice": 2, "cell": {"a": 9.78}, "sites": [["Sr", "8a", 0.125, 0.125, 0.125], ["Y", "16d", 0.5, 0.5, 0.5], ["O", "32e", 0.2669, 0.2669, 0.2669]], "relaxed_in": "r²SCAN", "starting_structure": "a calculated one from the Open Quantum Materials Database"}, "values": {"host_band_gap_eV": 5.28, "stable_charges": null, "transition_levels": [{"charges": "+1/0", "above_valence_band_eV": 0.95, "below_conduction_band_eV": 4.33}, {"charges": "0/-1", "above_valence_band_eV": null, "below_conduction_band_eV": null}, {"charges": "-1/-2", "above_valence_band_eV": null, "below_conduction_band_eV": null}, {"charges": "-2/-3", "above_valence_band_eV": 1.88, "below_conduction_band_eV": 3.39, "kind": "hole localised at the defect"}], "formation_energy_with_fermi_level_at_valence_band_top_eV": {"+1": 5.06, "0": 6.01, "-1": null, "-2": 8.13, "-3": 10.01}, "formation_energy_with_fermi_level_in_mid_gap_eV": 2.1, "growth_for_these_energies": {"favours_the_defect": "most", "chemical_potentials_from_elements_at_0_K_eV": {"Y": -8.03}, "in_equilibrium_with": ["the phases into which the crystal would decompose, in its place", "O₂ gas at 1000 K and 1 bar", "solid Y₂O₃ from the Materials Project"]}, "opposite_growth": {"chemical_potentials_from_elements_at_0_K_eV": {"Y": -0.75}, "in_equilibrium_with": ["the phases into which the crystal would decompose, in its place", "elemental Sr", "solid SrO from the Materials Project", "solid Y₂O₃ from the Materials Project"], "adds_to_formation_energy_eV": 7.28}, "unpaired_electrons": {"+1": 0, "0": 1, "-1": 0, "-2": 1, "-3": 0}, "capture_of_a_carrier": {"charge_before": -2, "captures": "electron", "zero_phonon_line_eV": 3.39, "relaxation_energy_eV": 1.11, "mean_phonon_energy_meV": 42, "huang_rhys_factor": 26.3, "classical_barrier_to_nonradiative_capture_eV": 1.17, "emission_peak_if_radiative_eV": 2.28, "emission_width_at_300_K_eV": 0.62}}, "ground_state": {"method": "r²SCAN", "program": "our DFT code", "energy_above_hull_meV_per_atom": 26, "magnetic_order": "none"}, "notes_on_the_results": {"notes": ["Charges from +3 to −3 were calculated, in a supercell of 56 atoms whose images lie 9.8 Å apart. There, at one mean-value k-point, away from Γ, VASP relaxed 48 defect structures with PBEsol, and then, with r²SCAN, the best at each charge that the defect held. A relaxation stops, often at its first step in the second functional, once it is predicted to gain under 4 meV more in the first or 8 meV in the second, and that gain is counted. One that runs out of steps may have up to 50 meV left. The size correction (after Kumagai and Oba) uses a static permittivity of 13.0.", "Aligned by the mean electrostatic potential, HSE06's valence-band top lies 0.72 eV below r²SCAN's, and its conduction-band bottom 0.19 eV above r²SCAN's, whose gap is 4.36 eV with the supercell's settings. Unless it is said below, a deep level stays put while those edges move, so its depth changes by that edge's shift.", "The charges' crossing (0/−3) lies 1.33 eV above the valence-band top. At the level (−2/−3) the hole is localised on a single O (one with 1 Sr and 2 Y neighbours). Its energy is taken from the orbital that it empties, in the distorted cell with that orbital filled, since r²SCAN would spread it out, and moves with the valence-band top from r²SCAN to HSE06.", "At a charge of −3, its 6 nearest O (at first 2.29 Å away) move about 0.45 Å outwards. At a charge of 0, with one unpaired electron and 85% of the atoms' spin on two O, one O atom nearby moves 1.1 Å, and then has 1 O at 1.37 Å, while one other O atom moves 1.1 Å. At a charge of +1, one O atom nearby moves 2.0 Å, into the empty site, and then has 2 O at 1.49 Å. At a charge of −2 the defect has the localised hole. 81% of its orbital is on one O. The O's 2 bonds to Y, of 2.18 Å, lengthen by 0.17 Å, and its bond to Sr, of 2.33 Å, lengthens by 0.11 Å.", "At a charge of −1 it or the atoms near it can rearrange, but the best such structure that was found misses being stable by 0.42 eV where it comes nearest: one O atom nearby moves 2.8 Å, into the empty site, and then has 1 O at 1.52 Å.", "These energies put the crystal 16 meV per atom above its competing phases of other formulas, which is within the functional's error, so it is taken as level with them, which narrows the chemical potentials' range or fixes them.", "At a charge of −2 the defect can capture an electron from the conduction-band bottom, which frees 3.39 eV. The atoms then move, by 2.8 amu^½ Å in mass-weighted distance, and give 1.11 eV to phonons, so the emission peaks at 2.28 eV. Of that relaxation, 0.42 eV is the correction for the cell's size, mostly for the ions' polarisation beyond it. The motion and its forces are only those within the cell. By the forces that set off that motion, the phonons' mean energy is 42 meV, and so the Huang–Rhys factor is 26. That makes the band 0.51 eV wide at half its height in the cold, and 0.62 eV at 300 K. The two states' parabolas cross 1.2 eV up, which is the classical barrier to capture without light. Any error in HSE06's gap passes into these energies. Stiff modes rule the phonons' mean energy, so the Huang–Rhys factor is a lower bound. In our tests in GaN, this method's emission peaks were 0.15 to 0.9 eV too low.", "These further numbers aren't settled. States at a charge of +3 and +2 aren't counted, since this method can't put a further, loosely held hole on the same footing as the trapped first one. If they are counted, then by r²SCAN's own states, at +3, +2, +1, 0, −1, −2 and −3, without the trapped one, (+3/+2) lies 0.27 eV above the valence-band top, and (+2/+1) lies 0.62 eV above the valence-band top.", "The closed shell at a charge of −1 came out unstable beside a stable open one, from whose structure it wasn't started. So a lower form or spin of it may have been missed, and its energy and levels aren't settled. With the Fermi level at the valence-band top, Sr on Y's site and a distant vacancy of Sr together cost 1.0 eV less, so there this vacancy may turn into such a pair. By this method a hole also traps itself in the perfect crystal, by 0.41 eV, so no more than the rest of its depth binds it to the defect.", "These numbers aren't settled, and are only for information. The charges that came out stable are +1, 0, −2 and −3. With the Fermi level at the valence-band top, the formation energy came out at 7.49 eV at a charge of −1. Counted from the valence-band top, the runs put the level (0/−2) at 1.06 eV.", "O₂ is taken as no richer than at 1000 K and 1 bar, and all else is at 0 K. With the Fermi level less than 1.94 eV below the conduction-band bottom its energy is below zero, so it would form until it had pushed the Fermi level back.", "The size correction reaches 1.8 eV, so the energy at a charge of −3 is less sure. Only the nearest neighbours are listed, so longer bonds may be left out. HSE06 often makes so wide a gap too narrow, by a few tenths of an eV or, in the widest, by over 2 eV, so levels may lie further from one edge or both than is given, and one just inside the true gap may be missed. The edges' error also passes into the formation energies of charged states, and of those with a shallow or localised carrier.", "The remaining notes are on the crystal's structure and ground state.", "The crystal lies 26 meV per atom above another structure of this formula, a measured one (COD 2002282) in space group Pnma."]}, "run_times": {"this_property": ["Our DFT code, r²SCAN single point (14 atoms, 4×4×4 k-mesh): 7 s on 4 vCPUs (AMD EPYC).", "Our DFT code, HSE06 single point with band energies (14 atoms, 3×3×3 k-mesh, bands at 1 k-point): 18 s on 16 vCPUs (AMD EPYC).", "Our DFT code, r²SCAN single point with band energies (14 atoms, 5×5×5 k-mesh, bands at 4 k-points): 9 s on 4 vCPUs (AMD EPYC).", "Our DFT code, r²SCAN DFPT Γ-point phonons, permittivity and Born charges with their ground state (14 atoms, 4×4×4 k-mesh, further k-points of its own for the field's response): 29 s on 16 vCPUs (AMD EPYC).", "pydefect, finite-size charge corrections, 56 runs: 2 to 4 s each on 4 vCPUs, summing to 2.0 min.", "Its runs, timed or not, include those on the perfect crystal, and any on an element, but not those behind its hull of competing phases."]}}